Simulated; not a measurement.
{"material": "amorphous SiO₂/largely crystalline HfO₂ with an oxide layer of 50% B and 50% P", "family": "dipole layers between amorphous silica and largely crystalline hafnia", "design": {"dopant": "P", "codopant": "B", "share": 50}, "added_cations_1e14_per_cm2": {"B": 3.63, "P": 3.63}, "method": "Learned potentials made this structure. NEP89 quenched the two films, and PET-MAD relaxed them, and then, with every mass set to 25 u, melted the middle of the stack at 5000 K, held it at 3200 K for 4.5 ps, cooled it to 1400 K in 9 ps and then to 100 K, and relaxed it. r²SCAN at 500 eV (PAW, Γ point, dipole correction) then relaxed it for up to 12 steps, towards 0.12 eV/Å. Atoms tagged 0 stayed where the potentials put them, and those tagged 2 moved as one body. The undoped stacks' and crystalline oxides' values were calculated beforehand in the DFT code, with the same PAW files. A threshold shift is the vacuum step of a blank, which is the same stack with a layer of HfO₂, less this stack's. In trials with P alone, no chain of bonds joined the silica to the hafnia in 3 of 16 cells. The shift of such a cell is that of two separate faces with the oxide between them, and not of a bonded gate stack.", "check_against_measurements": "This method missed its check: for six elements, differences between mean shifts were 0.32 V off, where 0.25 was allowed and predicting no change gives 0.44. That supports a large change's direction, and not its size. The other quantities are unchecked. No measured shift was compared for B. No measured shift was compared for P.", "limits": "There is no silicon channel, gate metal or fixed charge, and the layer was put at the interface by hand. The potentials have no explicit long-range electrostatics. PET-MAD's energies favour large dipoles more than r²SCAN's do, so it probably exaggerates differences between layers. The slab's free faces can set its gap. The melt's height is fixed by an assumed volume for each oxide, which the added thickness mostly repeats.", "note": "This is one small glass. Its step scatters from glass to glass by 0.6 to 1.2 V, depending on the layer, so only the mean of many is a prediction. A state's shares are as the DFT code divides it among the atoms, and another division would give other shares.", "zero_of_the_shifts": "The blank only adds HfO₂ to HfO₂, which should shift nothing, yet its vacuum step lies 0.26 ± 0.05 V from that of the stack with no layer, for an unknown cause. So the zero of these shifts is unsure by about that much, and those from the blank were mostly more negative than the measured ones.", "threshold_shift_of_all_cells_V": {"mean": -0.343, "standard_error": 0.113, "cells": 126, "mean_from_the_stack_with_no_layer": -0.078}, "r2SCAN": {"vacuum_step_hafnia_less_silica_eV": 0.745, "slab_gap_eV": 3.632, "highest_filled_state_shares": {"O": 0.95, "Si": 0.0, "Hf": 0.05, "B": 0.0, "P": 0.0}, "lowest_empty_state_shares": {"O": 0.73, "Si": 0.27, "Hf": 0.0, "B": 0.0, "P": 0.0}, "threshold_shift_V": -2.035, "largest_force_left_eV_per_angstrom": 0.101, "dopants": {"B": {"effective_coordination_number": 2.95, "oxygen_bond_angstrom": 1.372, "share_of_its_oxygens_on_Si": 0.33, "share_of_its_oxygens_on_Hf": 0.75}, "P": {"effective_coordination_number": 3.95, "oxygen_bond_angstrom": 1.536, "share_of_its_oxygens_on_Si": 0.31, "share_of_its_oxygens_on_Hf": 0.69}}, "Si_O_Si_bridges": 43, "oxygens_on_one_Si": 10, "O_O_bonds": 0}, "structure_from_the_learned_potentials": {"cell_angstrom": [10.5, 10.5, 29.0], "elements": "O O O Si O Si Si Si Si O O O Si O O Si O O Si O Si O O Si O Si O Si O Si O O O O O Si O O Si O Si O O O O O O Si O O O O O O O Si O Si Si Si Si O Si O O O O O Si O O O O Hf O Hf Hf O O O O O O O O O Hf Hf O O O Hf O Hf O O O O Hf O Hf O O O Hf O Hf Hf O O O O Hf Hf Hf O Hf Hf O Hf O O O Hf Hf Hf O O O Hf O Hf O O O O O O O O Hf O O O B O O O B O O O O P O O O O O O P P O B B O P O", "tags": "101001111001011111000011000010001111110101010010000100011110101101010100221221221222211121211122222122112111212212211112111122121221112121111222111111111111111111111111", "positions_angstrom": [[2.772, 5.243, 10.122], [8.64, 5.703, 7.344], [1.995, 9.737, 8.946], [5.654, 4.928, 6.534], [6.681, 10.021, 8.644], [5.337, 0.33, 8.382], [0.305, 3.934, 12.846], [2.841, 5.358, 11.743], [1.623, 4.829, 9.041], [6.353, 4.644, 7.981], [8.553, 8.902, 7.226], [0.945, 2.589, 12.136], [1.719, 0.686, 8.325], [6.277, 10.409, 11.896], [8.239, 6.277, 11.634], [8.624, 0.945, 10.538], [4.786, 0.858, 9.84], [9.68, 2.055, 10.274], [2.967, 1.622, 5.756], [2.766, 3.223, 5.445], [8.082, 9.222, 8.723], [2.188, 3.916, 7.814], [7.826, 7.908, 9.64], [0.665, 2.515, 10.527], [8.873, 7.211, 5.197], [7.969, 4.474, 8.191], [9.904, 9.843, 5.185], [2.728, 4.519, 6.399], [9.346, 4.075, 12.15], [0.227, 0.651, 5.726], [0.451, 7.987, 6.567], [4.494, 1.259, 5.263], [6.635, 4.226, 11.836], [9.03, 10.228, 9.551], [8.25, 4.464, 9.758], [3.267, 8.79, 8.676], [1.655, 1.628, 9.643], [5.819, 7.161, 11.239], [8.563, 2.838, 5.803], [1.374, 9.228, 15.776], [8.208, 5.837, 5.773], [7.199, 1.712, 10.31], [2.876, 1.287, 7.35], [5.173, 2.249, 12.047], [8.455, 3.114, 7.417], [5.592, 3.574, 5.669], [1.467, 5.036, 12.532], [9.53, 8.482, 6.013], [0.432, 0.506, 7.342], [6.58, 5.996, 5.726], [1.726, 0.815, 5.064], [3.874, 8.422, 10.133], [4.114, 5.325, 6.66], [0.811, 6.047, 8.353], [7.326, 1.817, 5.388], [7.389, 7.54, 11.162], [4.579, 8.81, 12.842], [4.838, 9.208, 14.38], [4.39, 7.86, 11.561], [1.43, 6.865, 7.101], [5.836, 1.188, 11.011], [1.761, 5.754, 5.95], [8.14, 4.72, 11.336], [0.594, 4.009, 9.934], [8.563, 4.352, 5.118], [3.263, 6.844, 12.106], [5.712, 1.647, 7.502], [4.352, 9.663, 7.835], [5.797, 2.002, 5.931], [7.805, 8.665, 12.246], [2.737, 7.598, 7.731], [9.898, 2.016, 5.422], [8.261, 3.061, 22.123], [9.735, 10.06, 23.507], [10.376, 9.092, 17.994], [9.736, 3.06, 23.507], [1.897, 8.31, 22.404], [6.778, 8.39, 20.173], [0.53, 4.808, 23.875], [3.01, 6.56, 22.12], [7.318, 6.598, 18.54], [5.731, 6.562, 21.926], [8.589, 1.312, 23.936], [3.338, 4.81, 23.934], [8.259, 6.563, 22.124], [8.593, 8.52, 16.19], [5.926, 3.141, 19.593], [2.953, 10.229, 16.27], [0.53, 8.311, 23.878], [4.403, 2.258, 18.447], [5.73, 10.06, 21.926], [5.909, 10.06, 19.487], [4.448, 10.156, 17.765], [0.297, 6.637, 19.827], [0.484, 3.06, 21.919], [5.779, 1.31, 23.883], [3.013, 3.06, 22.119], [8.59, 8.312, 23.936], [4.484, 3.059, 23.51], [2.273, 6.658, 15.847], [7.148, 1.312, 22.411], [3.337, 1.311, 23.933], [9.547, 8.301, 20.201], [9.834, 4.583, 19.699], [7.149, 4.811, 22.41], [2.237, 9.991, 18.352], [5.786, 6.456, 19.781], [0.623, 9.889, 19.725], [0.481, 10.059, 21.92], [7.071, 4.755, 20.226], [0.482, 6.561, 21.921], [8.591, 4.813, 23.935], [0.565, 7.578, 16.577], [7.146, 8.312, 22.413], [1.9, 4.809, 22.404], [1.608, 1.261, 20.329], [3.067, 5.406, 18.564], [6.038, 4.999, 15.674], [9.6, 6.636, 18.061], [4.481, 10.06, 23.51], [4.554, 4.694, 19.801], [6.565, 8.833, 17.421], [1.535, 6.67, 18.215], [8.354, 4.857, 18.363], [1.898, 1.311, 22.403], [9.735, 6.561, 23.507], [4.055, 9.468, 19.928], [5.779, 4.81, 23.88], [7.842, 2.586, 18.732], [4.482, 6.559, 23.51], [5.734, 3.06, 21.925], [8.48, 8.402, 18.488], [1.599, 8.244, 20.332], [9.87, 1.451, 19.217], [3.337, 8.31, 23.932], [1.784, 4.946, 20.24], [0.53, 1.311, 23.875], [6.287, 1.312, 20.323], [4.118, 4.417, 12.205], [7.962, 0.115, 18.746], [0.674, 2.995, 19.838], [3.009, 10.061, 22.12], [8.258, 10.061, 22.123], [5.778, 8.31, 23.885], [7.558, 9.985, 12.161], [10.037, 6.228, 15.312], [5.622, 3.661, 14.074], [10.431, 3.921, 14.43], [3.512, 6.907, 15.438], [8.595, 0.38, 12.069], [6.468, 4.323, 17.483], [3.782, 4.157, 16.955], [4.414, 5.97, 15.054], [3.313, 2.785, 17.503], [2.063, 3.267, 18.323], [2.85, 1.779, 16.476], [8.011, 4.726, 14.809], [4.34, 6.888, 18.528], [3.955, 8.278, 15.421], [6.435, 9.096, 14.842], [7.085, 8.327, 16.066], [9.452, 4.822, 15.334], [6.757, 6.853, 15.84], [3.527, 9.83, 18.759], [8.522, 1.384, 18.876], [4.219, 0.126, 14.736], [5.406, 3.674, 12.601], [9.479, 4.203, 16.733]]}, "structure_after_r2SCAN": {"cell_angstrom": [10.5, 10.5, 29.0], "elements": "O O O Si O Si Si Si Si O O O Si O O Si O O Si O Si O O Si O Si O Si O Si O O O O O Si O O Si O Si O O O O O O Si O O O O O O O Si O Si Si Si Si O Si O O O O O Si O O O O Hf O Hf Hf O O O O O O O O O Hf Hf O O O Hf O Hf O O O O Hf O Hf O O O Hf O Hf Hf O O O O Hf Hf Hf O Hf Hf O Hf O O O Hf Hf Hf O O O Hf O Hf O O O O O O O O Hf O O O B O O O B O O O O P O O O O O O P P O B B O P O", "tags": "101001111001011111000011000010001111110101010010000100011110101101010100221221221222211121211122222122112111212212211112111122121221112121111222111111111111111111111111", "positions_angstrom": [[2.788, 5.248, 10.081], [8.64, 5.703, 7.344], [2.026, 9.741, 8.936], [5.654, 4.928, 6.534], [6.681, 10.021, 8.644], [5.341, 0.328, 8.381], [0.32, 3.936, 12.8], [2.862, 5.358, 11.704], [1.625, 4.83, 9.037], [6.353, 4.644, 7.981], [8.553, 8.902, 7.226], [0.961, 2.58, 12.114], [1.719, 0.686, 8.325], [6.346, 10.397, 11.869], [8.27, 6.264, 11.619], [8.645, 0.953, 10.526], [4.8, 0.84, 9.842], [9.705, 2.043, 10.212], [2.967, 1.622, 5.756], [2.766, 3.223, 5.445], [8.082, 9.222, 8.723], [2.188, 3.916, 7.814], [7.832, 7.896, 9.617], [0.676, 2.513, 10.514], [8.873, 7.211, 5.197], [7.969, 4.474, 8.191], [9.904, 9.843, 5.185], [2.728, 4.519, 6.399], [9.362, 4.031, 12.088], [0.227, 0.651, 5.726], [0.451, 7.987, 6.567], [4.494, 1.259, 5.263], [6.632, 4.224, 11.789], [9.031, 10.219, 9.548], [8.258, 4.458, 9.745], [3.293, 8.795, 8.644], [1.674, 1.631, 9.632], [5.863, 7.18, 11.257], [8.563, 2.838, 5.803], [1.405, 9.431, 15.513], [8.208, 5.837, 5.773], [7.215, 1.712, 10.291], [2.876, 1.287, 7.35], [5.207, 2.232, 12.04], [8.455, 3.114, 7.417], [5.592, 3.574, 5.669], [1.476, 5.036, 12.457], [9.53, 8.482, 6.013], [0.432, 0.506, 7.342], [6.58, 5.996, 5.726], [1.726, 0.815, 5.064], [3.946, 8.386, 10.05], [4.114, 5.325, 6.66], [0.811, 6.047, 8.353], [7.326, 1.817, 5.388], [7.435, 7.538, 11.158], [4.514, 8.925, 12.684], [4.855, 9.377, 14.195], [4.413, 7.862, 11.505], [1.43, 6.865, 7.101], [5.864, 1.172, 11.006], [1.761, 5.754, 5.95], [8.146, 4.709, 11.328], [0.596, 4.002, 9.913], [8.563, 4.352, 5.118], [3.297, 6.841, 12.042], [5.712, 1.647, 7.502], [4.359, 9.681, 7.789], [5.797, 2.002, 5.931], [7.907, 8.674, 12.198], [2.737, 7.598, 7.731], [9.898, 2.016, 5.422], [8.298, 3.319, 21.834], [9.772, 10.318, 23.218], [10.411, 9.318, 17.714], [9.773, 3.318, 23.218], [1.934, 8.568, 22.115], [6.815, 8.636, 19.897], [0.567, 5.066, 23.586], [3.047, 6.818, 21.831], [7.363, 6.842, 18.294], [5.768, 6.82, 21.637], [8.626, 1.569, 23.647], [3.375, 5.068, 23.645], [8.296, 6.821, 21.835], [8.647, 8.68, 15.872], [5.932, 3.39, 19.336], [2.965, 10.446, 16.022], [0.567, 8.568, 23.589], [4.422, 2.504, 18.154], [5.767, 10.318, 21.637], [5.936, 10.307, 19.251], [4.495, 10.399, 17.493], [0.358, 6.897, 19.553], [0.521, 3.317, 21.63], [5.816, 1.567, 23.594], [3.05, 3.318, 21.83], [8.627, 8.57, 23.647], [4.521, 3.317, 23.221], [2.262, 6.84, 15.516], [7.185, 1.569, 22.122], [3.374, 1.569, 23.644], [9.576, 8.549, 19.934], [9.869, 4.839, 19.489], [7.186, 5.069, 22.121], [2.28, 10.234, 18.076], [5.8, 6.718, 19.495], [0.663, 10.156, 19.441], [0.518, 10.317, 21.632], [7.077, 5.012, 19.96], [0.519, 6.818, 21.632], [8.628, 5.07, 23.646], [0.569, 7.78, 16.311], [7.183, 8.569, 22.124], [1.936, 5.066, 22.115], [1.663, 1.529, 20.026], [3.105, 5.635, 18.262], [6.008, 5.183, 15.521], [9.649, 6.865, 17.809], [4.518, 10.317, 23.222], [4.566, 4.958, 19.52], [6.628, 9.06, 17.133], [1.598, 6.938, 17.923], [8.385, 5.098, 18.192], [1.935, 1.568, 22.114], [9.772, 6.818, 23.218], [4.09, 9.626, 19.634], [5.816, 5.067, 23.591], [7.872, 2.833, 18.523], [4.519, 6.816, 23.221], [5.771, 3.317, 21.636], [8.517, 8.646, 18.243], [1.632, 8.506, 20.037], [9.911, 1.697, 18.949], [3.374, 8.568, 23.643], [1.825, 5.199, 19.932], [0.567, 1.569, 23.586], [6.285, 1.563, 20.039], [4.124, 4.383, 12.114], [7.995, 0.362, 18.51], [0.717, 3.246, 19.555], [3.046, 10.318, 21.831], [8.295, 10.319, 21.834], [5.815, 8.568, 23.596], [7.632, 9.99, 12.151], [10.051, 6.332, 15.079], [5.601, 3.704, 14.035], [10.429, 3.965, 14.363], [3.519, 7.1, 15.172], [8.644, 0.414, 12.061], [6.47, 4.556, 17.312], [3.848, 4.379, 16.622], [4.445, 6.193, 14.758], [3.348, 3.021, 17.196], [2.102, 3.534, 17.998], [2.875, 2.014, 16.174], [8.01, 4.834, 14.653], [4.406, 7.092, 18.161], [3.981, 8.474, 15.256], [6.466, 9.25, 14.578], [7.139, 8.495, 15.808], [9.445, 4.946, 15.189], [6.785, 7.024, 15.61], [3.575, 10.039, 18.476], [8.556, 1.632, 18.632], [4.266, 0.318, 14.486], [5.407, 3.672, 12.564], [9.487, 4.367, 16.595]]}, "run_times": ["melt and quench of 2 cells with the learned potential PET-MAD, 64 runs (168 atoms): 2,124 to 6,098 s each on 4 vCPUs (AMD EPYC, Intel Xeon).", "r²SCAN relaxation, 128 runs (168 atoms): 118 to 1,279 s each on 16 vCPUs (AMD EPYC, Intel Xeon).", "HSE06 single point, 4 runs (168 atoms): 417 to 1,063 s each on 16 vCPUs (AMD EPYC, Intel Xeon)."]}